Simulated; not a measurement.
{"formula": "CaGa2O4", "space_group": "Pna2_1", "property": "point defect", "of": {"defect": "N on O's site", "site": ["O", "4a", 0.0921, 0.1338, 0.5157]}, "method": {"name": "r²SCAN supercell at one k-point, searched from several starting structures in PBEsol, relaxed in VASP, given its energies by single points in our DFT code, corrected for its size, and set against HSE06's band edges", "program": "VASP 6.6.1 for the supercells' structures, with our DFT code for their energies, our DFT code for the band edges and the permittivity, and pydefect 0.10.1 for the correction", "known_error": "Twenty-four acceptors' levels were 0.26 eV from measured ones on average, and mostly too deep; formation energies were 0.5 eV off for Schottky and Frenkel pairs, nearly all in halides, and a like calculation of neutral oxygen vacancies was 0.8 eV off. All those tests but the oxygen vacancies' had VASP's energies for the supercells, and not our DFT code's. The cells weren't relaxed again in our DFT code, which would usually change the energies only slightly. A capture's relaxation and emission peak are more sensitive to that."}, "notes": ["The remaining notes are on the crystal's structure and ground state.", "The gap in r²SCAN is typically 20 to 30% too narrow, by our tests."], "caution": "Some of these results are doubtful; see the notes after them.", "values": {"host_band_gap_eV": 4.87, "stable_charges": null, "transition_levels": [{"charges": "+3/+2", "above_valence_band_eV": null, "below_conduction_band_eV": null}, {"charges": "+2/+1", "above_valence_band_eV": null, "below_conduction_band_eV": null}, {"charges": "+1/0", "above_valence_band_eV": null, "below_conduction_band_eV": null}, {"charges": "0/-1", "above_valence_band_eV": 2.78, "below_conduction_band_eV": 2.09}], "formation_energy_with_fermi_level_at_valence_band_top_eV": {"+3": null, "+2": null, "+1": null, "0": 2.63, "-1": 5.42}, "formation_energy_with_fermi_level_in_mid_gap_eV": null, "growth_for_these_energies": {"favours_the_defect": "most", "chemical_potentials_from_elements_at_0_K_eV": {"N": -1.03, "O": -3.32}, "in_equilibrium_with": ["N₂ gas at 1000 K and 1 bar", "solid Ca₃Ga₄O₉ from the Materials Project", "solid GaN from the Materials Project"]}, "unpaired_electrons": {"+3": null, "+2": null, "+1": 0, "0": 1, "-1": 0}, "capture_of_a_carrier": {"charge_before": -1, "captures": "hole", "zero_phonon_line_eV": 2.78, "relaxation_energy_eV": 1.22, "mean_phonon_energy_meV": 49, "huang_rhys_factor": 24.7, "classical_barrier_to_nonradiative_capture_eV": 0.5, "emission_peak_if_radiative_eV": 1.56, "emission_width_at_300_K_eV": 0.67}}, "structure": {"cell": {"a": 10.329, "b": 7.727, "c": 9.133}, "sites": [["Ca", "4a", 0.1144, 0.0027, 0], ["Ca", "4a", 0.1796, 0.4933, 0.0482], ["Ga", "4a", 0.094, 0.6853, 0.6717], ["Ga", "4a", 0.1166, 0.2838, 0.6729], ["Ga", "4a", 0.129, 0.6917, 0.3448], ["Ga", "4a", 0.1517, 0.2399, 0.3458], ["O", "4a", 0.0314, 0.4764, 0.6081], ["O", "4a", 0.0423, 0.2404, 0.8529], ["O", "4a", 0.047, 0.1729, 0.1944], ["O", "4a", 0.0921, 0.1338, 0.5157], ["O", "4a", 0.1798, 0.6578, 0.8443], ["O", "4a", 0.1974, 0.4706, 0.3193], ["O", "4a", 0.2058, 0.7455, 0.5223], ["O", "4a", 0.2037, 0.7946, 0.1789]], "relaxed_in": "r²SCAN", "starting_structure": "a measured one from the Crystallography Open Database"}, "ground_state": {"method": "r²SCAN", "program": "our DFT code", "energy_above_hull_meV_per_atom": 0, "magnetic_order": "none"}, "notes_on_the_results": {"notes": ["Charges from +3 to −1 were calculated, in a supercell of 112 atoms whose images lie 12.0 Å apart. There, at one mean-value k-point, away from Γ, VASP relaxed 20 defect structures with PBEsol, and then, with r²SCAN, the best at each charge that the defect held. A relaxation stops, often at its first step in the second functional, once it is predicted to gain under 4 meV more in the first or 8 meV in the second, and that gain is counted. One that runs out of steps may have up to 50 meV left. The size correction (after Kumagai and Oba) uses a static permittivity of 10.7 to 12.6 by axis. Of three sites it is on the one that is lowest at a charge of −1, by 0.16 and 0.24 eV in PBEsol. Its other charges were started only there, and on another site its levels may differ. Of the eight sites that O has, only three were calculated.", "Aligned by the mean electrostatic potential, HSE06's valence-band top lies 0.78 eV below r²SCAN's, and its conduction-band bottom 0.34 eV above r²SCAN's, whose gap is 3.75 eV with the supercell's settings. Unless it is said below, a deep level stays put while those edges move, so its depth changes by that edge's shift.", "The formation energies and levels are from single points in our DFT code with r²SCAN, at the same k-point, on the structures that VASP relaxed: the perfect cell's and the defect's at charges of +3, +2, +1, 0 and −1. The elements' energies are our DFT code's too, as the chemical potentials are. The structures, the spins, the orbitals that decide which states count and the relaxation that follows a capture are VASP's. So are r²SCAN's own gap and band edges above, and the energy by which the perfect crystal traps a carrier, which therefore compares only roughly with the energies here.", "At a charge of −1, it has 2 Ga at 1.85 Å and 2 Ca at 2.32 to 2.47 Å, where O had 2 Ga at 1.86 Å and 2 Ca at 2.38 to 2.61 Å. At a charge of 0, with one unpaired electron and 83% of the atoms' spin on one N, it has 2 Ga at 1.90 Å and 1 Ca at 2.40 Å, where O had 2 Ga at 1.86 Å and 2 Ca at 2.38 to 2.61 Å (of which 1 Ca is now 2.95 Å away). At a charge of +2, with one unpaired electron and 90% of the atoms' spin on one N and one O, it has 1 O at 1.35 Å and 2 Ga at 1.94 to 1.99 Å, where O had 2 Ga at 1.86 Å and 2 Ca at 2.38 to 2.61 Å (of which 2 Ca are now 3.67 to 3.85 Å away), and lies 1.7 Å off the site, and one Ga atom has moved 0.9 Å away from the defect's site. At a charge of +3, with two unpaired electrons and 84% of the atoms' spin on one N and one O, it has 1 O at 1.25 Å, where O had 2 Ga at 1.86 Å and 2 Ca at 2.38 to 2.61 Å (of which 2 Ca are now 3.34 to 3.76 Å away and 2 Ga are now 2.08 to 2.21 Å away), and lies 1.4 Å off the site, and one Ga atom has moved 1.1 Å away from the defect's site.", "At a charge of −1 the defect can capture a hole from the valence-band top, which frees 2.78 eV. The atoms then move, by 3.5 amu^½ Å in mass-weighted distance, and give 1.22 eV to phonons, so the emission peaks at 1.56 eV. Of that relaxation, 0.38 eV is the correction for the cell's size, mostly for the ions' polarisation beyond it. The motion and its forces are only those within the cell. By the forces that set off that motion, the phonons' mean energy is 49 meV, and so the Huang–Rhys factor is 25. That makes the band 0.58 eV wide at half its height in the cold, and 0.67 eV at 300 K. The two states' parabolas cross 0.50 eV up, which is the classical barrier to capture without light. Any error in HSE06's gap passes into these energies. Stiff modes rule the phonons' mean energy, so the Huang–Rhys factor is a lower bound. The hole is taken from its band's edge, though by this method it first traps itself in this crystal, by 1.08 eV, which would lower the zero-phonon line by as much. In our tests in GaN, this method's emission peaks were 0.15 to 0.9 eV too low.", "The closed shell at a charge of +1 came out unstable beside a stable open one, from whose structure it wasn't started. So a lower form or spin of it may have been missed, and its energy and levels aren't settled. That charge may be the lowest in mid-gap, so the energy there isn't settled.", "These numbers aren't settled, and are only for information. With the Fermi level at the valence-band top, the formation energy came out at 1.12 eV at a charge of +1.", "N₂ and O₂ are taken as no richer than at 1000 K and 1 bar, and all else is at 0 K. With the Fermi level near enough to the valence-band top its energy is below zero, so it would form until it had pushed the Fermi level back.", "By this method, the last hole at a charge of +3 is bound hardly more deeply, if at all, than one that traps itself in the perfect crystal, which gains 1.08 eV with its self-interaction avoided. So it may belong or pass to the host, and that charge may not be stable. Its structure at a charge of +1 isn't described here, and may differ by bonds that are broken or made. No charge more positive than +3 was calculated, though it may reach one, so a level may be missing, and the formation energy too high. Each charge's spin was chosen at a k-point that splits degenerate levels, and in PBEsol unless another came close there, so a higher one may be the true one. Only the nearest neighbours are listed, so longer bonds may be left out. HSE06 often makes so wide a gap too narrow, by a few tenths of an eV or, in the widest, by over 2 eV, so levels may lie further from one edge or both than is given, and one just inside the true gap may be missed. The edges' error also passes into the formation energies of charged states, and of those with a shallow or localised carrier.", "With two or more holes, this defect may have a lower structure than the search found, since the atoms around it can then bond or move in more ways than were tried. So the values that this is likeliest to change aren't given, and the others are for the structures that were found."]}, "run_times": {"this_property": ["Our DFT code, r²SCAN single point, 7 runs: from 32 s (56 atoms, 3×3×3 k-mesh) to 1.9 min (112 atoms, 1 k-point, spin-polarised) on 4 vCPUs, summing to 7.8 min.", "Our DFT code, HSE06 single point (56 atoms, 8 k-points): 94 s on 32 vCPUs (AMD EPYC).", "Our DFT code, r²SCAN single point with band energies (56 atoms, 36 k-points, bands at 4 k-points): 30 s on 16 vCPUs (Intel Xeon).", "Our DFT code, r²SCAN DFPT Γ-point phonons, permittivity and Born charges with their ground state (56 atoms, 3×3×3 k-mesh, further k-points of its own for the field's response): 15 min on 16 vCPUs (Intel Xeon).", "pydefect, finite-size charge corrections, 24 runs: 2 to 3 s each on 4 vCPUs (AMD EPYC), summing to 63 s.", "Its runs, timed or not, include those on the perfect crystal, and any on an element, but not those behind its hull of competing phases."]}}